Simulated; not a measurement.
{"formula": "ZrGeTeSe3", "space_group": "Cmc2_1", "property": "band gap", "method": {"name": "HSE06, without phonons or spin–orbit coupling, but for the values that name the coupling", "program": "dft", "known_error": "In our tests on 150 semiconductors to which it gave 1 to 4 eV, HSE06 missed the measured gap by 0.3 eV on average, and was up to about 1 eV too narrow in ionic ones."}, "notes": ["The change that spin–orbit coupling makes to the gap is from HSE06 made self-consistent with it.", "In our tests on 16 gaps under 4 eV, HSE06 with the coupling was 0.2 eV narrower than measured on average, and it can be 1 eV narrower in an ionic crystal.", "Coordinates of k are in the reciprocal axes of the conventional cell."], "values": {"band_gap_eV": 1.31, "gap_type": "indirect", "valence_top_at": "zone-boundary point k = (0, 1, 0)", "conduction_bottom_at": "zone-boundary point k = (0, 0, 0.5)", "least_direct_gap_eV": 1.41, "least_direct_gap_at": "zone-boundary point k = (0, 1, 0)", "band_gap_with_spin_orbit_eV": 1.25, "least_direct_gap_with_spin_orbit_eV": 1.34}, "structure": {"cell": {"a": 3.82, "b": 16.163, "c": 10.479}, "sites": [["Zr", "4a", 0, 0.154, 0], ["Ge", "4a", 0, 0.2768, 0.194], ["Te", "4a", 0, 0.1117, 0.7153], ["Se", "4a", 0, 0.2332, 0.4192], ["Se", "4a", 0, 0.3958, 0.6766], ["Se", "4a", 0, 0.4676, 0.4803]], "relaxed_in": "r²SCAN+rVV10", "starting_structure": "a calculated one from the Open Quantum Materials Database"}, "ground_state": {"method": "r²SCAN+rVV10", "program": "dft", "energy_above_hull_meV_per_atom": 43, "band_gap_eV": 0.94, "band_gap_with_spin_orbit_eV": 0.89, "magnetic_order": "none"}, "run_times": {"this_property": ["HSE06 single point with band energies, 2 runs (12 atoms): 15 s (10 k-points, bands at 2 k-points) and 52 s (81 k-points, bands at 5 k-points) on 16 vCPUs (AMD EPYC).", "HSE06+SOC single point with band energies (12 atoms, 10 k-points, bands at 2 k-points): 67 s on 32 vCPUs (AMD EPYC).", "Together these used 54 vCPU-minutes."]}}